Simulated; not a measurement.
{"formula": "CsCdBr3", "space_group": "P6_3/mmc", "property": "Seebeck coefficient against doping and temperature", "of": {"carriers": "holes"}, "method": {"name": "Boltzmann equation at a constant relaxation time, on r²SCAN's bands with spin–orbit coupling and without rVV10", "program": "The DFT code and BoltzTraP2 26.3.1", "known_error": "In our only tests with gaps over 1 eV in r²SCAN, on three oxides and TiCoSb, whose gaps reach 2.2 eV, it fell short of all 14 measured coefficients, typically by a third."}, "notes": ["BoltzTraP2 interpolated the bands from 50 k-points that symmetry leaves distinct, and misses further points near the edges by about 4 meV.", "Each mass is that of one parabolic band with as many holes and the same conductivity or Seebeck coefficient.", "The values without an axis are for grains of all orientations side by side.", "While one sign of carrier conducts, the coefficient depends on how the relaxation time changes with energy, and not on its length. The second set of values has scattering in proportion to the density of states, which in doped crystals missed measurements by more, nearly always falling short, and sometimes had the wrong sign.", "The highest power factor is sought among the dopings of 10¹⁷ to 10²¹ per cm³ that give the coefficient the carriers' own sign, and leave the Fermi level within 0.5 eV of the gap.", "Doping only moves the Fermi level in the static crystal's bands, which is crude at 10²¹ per cm³. Phonon drag and polarons are left out, and whether the crystal can be so doped or so heated isn't calculated.", "The remaining notes are on the crystal's structure and ground state.", "The gap of a halide in r²SCAN+rVV10 is typically 25 to 35% too narrow, by our tests."], "structure": {"cell": {"a": 7.637, "c": 6.656}, "sites": [["Cs", "2c", "1/3", "2/3", 0.25], ["Cd", "2a", 0, 0, 0], ["Br", "6h", 0.8321, 0.6642, 0.25]], "relaxed_in": "r²SCAN+rVV10", "starting_structure": "a measured one from the Crystallography Open Database"}, "values": {"net_doping_per_cm3": [1e+18, 1e+19, 1e+20, 1e+21], "seebeck_coefficient_microvolt_per_K": {"300 K": [564, 370, 212, 89], "600 K": [705, 507, 315, 134], "900 K": [754, 555, 358, 166]}, "seebeck_coefficient_with_scattering_by_density_of_states_microvolt_per_K": {"300 K": [449, 254, 89, 61], "600 K": [590, 393, 208, 80], "900 K": [667, 470, 276, 107]}, "seebeck_coefficient_by_axis_microvolt_per_K": {"a": {"300 K": [557, 364, 208, 88], "600 K": [702, 505, 312, 134], "900 K": [754, 555, 358, 167]}, "c": {"300 K": [592, 397, 230, 93], "600 K": [715, 517, 322, 135], "900 K": [754, 556, 358, 162]}}, "conductivity_over_relaxation_time_1e18_per_ohm_m_s": {"300 K": [0.019, 0.19, 1.7, 15], "600 K": [0.015, 0.15, 1.5, 13], "900 K": [0.012, 0.12, 1.2, 11]}, "conductivity_over_relaxation_time_by_axis_1e18_per_ohm_m_s": {"a": {"300 K": [0.024, 0.23, 2.0, 18], "600 K": [0.018, 0.18, 1.7, 15], "900 K": [0.014, 0.14, 1.4, 12]}, "c": {"300 K": [0.011, 0.11, 1.0, 10], "600 K": [0.0096, 0.096, 0.95, 8.8], "900 K": [0.0079, 0.079, 0.78, 7.0]}}, "fermi_level_below_the_valence_band_top_eV": {"300 K": [-0.1, -0.04, 0.04, 0.14], "600 K": [-0.27, -0.16, -0.03, 0.12], "900 K": [-0.48, -0.3, -0.12, 0.08]}, "conductivity_mass_in_electron_masses": {"300 K": [1.5, 1.5, 1.7, 1.9], "600 K": [1.9, 1.9, 1.9, 2.2], "900 K": [2.3, 2.3, 2.4, 2.7]}, "seebeck_mass_in_electron_masses": {"300 K": [1.7, 1.8, 2.3, 3.1], "600 K": [2.6, 2.6, 2.7, 2.6], "900 K": [2.5, 2.5, 2.5, 2.4]}, "highest_power_factor_over_relaxation_time_1e10_W_per_m_K2_s": {"300 K": 14, "600 K": 25, "900 K": 30}, "doping_at_that_power_factor_per_cm3": {"300 K": 6e+20, "600 K": 6e+20, "900 K": 8e+20}, "seebeck_coefficient_at_that_power_factor_microvolt_per_K": {"300 K": 129, "600 K": 170, "900 K": 185}, "gap_of_these_bands_eV": 3.46}, "ground_state": {"method": "r²SCAN+rVV10", "program": "dft", "energy_above_hull_meV_per_atom": 0, "magnetic_order": "none"}, "notes_on_the_results": {"notes": ["The bands have a gap of 3.46 eV, against a gap of 3.58 eV without spin–orbit coupling.", "Within 0.3 eV of their top, the valence bands have maxima at Γ (one valley), at Γ (one valley, 0.23 eV lower), at A (one valley, 0.24 eV lower) and at Γ (one valley, 0.24 eV lower). Valleys with a barrier of under 15 meV between them count as one.", "The remaining notes are on the crystal's structure and ground state.", "The crystal's relaxation began in space group P6_3mc with 10 atoms in the primitive cell, and ended within 0.03 Å of the higher symmetry of space group P6_3/mmc."]}, "run_times": {"this_property": ["r²SCAN single point, 2 runs (10 atoms): 8 s (36 k-points) and 14 s (150 k-points) on 4 vCPUs (AMD EPYC).", "r²SCAN single point with band energies, 2 runs (10 atoms, 36 k-points): 10 s (bands at 8 k-points) and 17 s (bands at 40 k-points) on 4 vCPUs (AMD EPYC).", "r²SCAN+SOC single point with band energies, 3 runs (10 atoms, 36 k-points): from 12 s (bands at 6 k-points) to 46 s (bands at 20 k-points) on 16 vCPUs (Intel Xeon), summing to 85 s.", "BoltzTraP2, band interpolation and Boltzmann transport (10 atoms, 12 bands, 50 irreducible k-points): 3 s on 4 vCPUs (AMD EPYC).", "BoltzTraP2, band interpolation and search for valleys (10 atoms, 12 bands, 50 irreducible k-points): 2 s on 4 vCPUs (AMD EPYC).", "Together these used 26 vCPU-minutes."]}}